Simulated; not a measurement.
{"formula": "Ba3Sc2O6", "space_group": "I4/mmm", "property": "spin–orbit splittings at the band edges", "method": {"name": "r²SCAN with spin–orbit coupling", "program": "dft", "known_error": "In our tests on 11 semiconductors with no atom heavier than tellurium, r²SCAN's split-off energies were typically 5% under the measured ones (in Carrier and Wei, arXiv:cond-mat/0403409), while its gaps are usually too narrow, and its spin splittings have had only one test against measurement (Sakano et al., arXiv:1205.3005)."}, "notes": ["The bands, and so the gap, were made self-consistent with spin–orbit coupling, with no atom moved.", "The crystal has an inversion, which with time reversal keeps every level twofold, so no band's spins are split.", "Coordinates of k are in the reciprocal axes of the conventional cell.", "The remaining notes are on the crystal's structure and ground state.", "The gap in r²SCAN is typically 20 to 30% too narrow, by our tests."], "structure": {"cell": {"a": 4.15, "c": 21.412}, "sites": [["Ba", "2a", 0, 0, 0], ["Ba", "4e", 0, 0, 0.1817], ["Sc", "4e", 0, 0, 0.3971], ["O", "4e", 0, 0, 0.3058], ["O", "8g", 0, 0.5, 0.0856]], "relaxed_in": "r²SCAN", "starting_structure": "a calculated one, made by putting other elements into a structure from the Materials Project or the Crystallography Open Database and relaxing it with the learned potential PET-OMat"}, "values": {"r²SCAN_gap_without_the_coupling_eV": 2.41, "r²SCAN_gap_with_the_coupling_eV": 2.41, "valence_top_at": "zone-boundary point k = (0.5, 0.5, 0)", "conduction_bottom_at": "zone-boundary point k = (0.5, 0.5, 0)", "valence_spin_splitting_meV": 0, "valence_spin_splitting_coefficient_α_eV_Å": 0, "conduction_spin_splitting_meV": 0, "conduction_spin_splitting_coefficient_α_eV_Å": 0}, "ground_state": {"method": "r²SCAN", "program": "dft", "energy_above_hull_meV_per_atom": 0, "magnetic_order": "none"}, "notes_on_the_results": {"notes": ["Without the coupling, neither edge is a threefold level that lies clear of the other bands, so no split-off energy is given."]}, "run_times": {"this_property": ["r²SCAN+SOC single point with band energies (11 atoms, 64 k-points, with a search for the band edges): 29 s on 16 vCPUs (AMD EPYC)."]}}